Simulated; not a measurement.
{"material": "amorphous Dy₂Si₂O₇ on SiGe₃", "family": "amorphous insulators on silicon, germanium and other cubic channels", "design": {"channel": "SiGe3", "host": "Dy", "guest": "Si", "share": 0.5, "nitrogen": 0}, "what": "one cell of amorphous Dy₂Si₂O₇", "formula": "Dy20O70Si20", "method": "Quenched from the melt with the learned potential PET-MAD, which also gave the vibrations, and relaxed with its cell in r²SCAN (our DFT code). The gap with vibrations is from one snapshot, so its difference from the gap at rest is noisy. A gap is at Γ. It passes over one filled level for every 20 anions, and up to as many empty ones that are spread over fewer than ten atoms. The optical permittivity is from r²SCAN in VASP.", "check_against_measurements": {"summary": "This method failed its check, against internal photoemission from one group on 12 channels and photoemission from seven groups on silicon. Between channels, a change in the insulator's conduction edge over the channel's valence edge was 0.68 eV off (root mean square), where 0.5 was allowed and predicting no change gives 0.70. A change of insulator was 0.69 eV off for electrons, against 0.64, and 0.87 for holes, against 0.92. Without silica, both were about twice as far off as predicting no change. Against internal photoemission, the conduction edges of insulators other than silica lay 0.5 eV too low on silicon, on average, and 0.5 eV too high on germanium. Barriers for holes were 0.7 eV too high on average, and Al₂O₃'s and HfO₂'s on silicon 0.9 to 2.3 eV too high. Nine of the alloy channels weren't compared, SiGe among them. The channel's gap, which the barrier for electrons subtracts, is unchecked, as are the density, the permittivity and the bonds.", "properties": {}}, "known_limit": "Where our DFT code holds a lanthanide's 4f shell in the core, it uses pslibrary's PAW files with an added f projector. That projector was set by agreement with VASP, so a repeat in VASP isn't wholly independent.", "caveats": ["The learned potential treated Dy as Y. DFT has Dy with its 4f shell in the core, so the edges leave out any 4f levels.", "By our own rule, a cell is partly crystallised if its cations' strongest Bragg peak is over half a perfect crystal's. Glassy ones have 0.15 to 0.4 of it, and some lie between.", "The hybrid's gaps of these glasses can miss those of real films by about 2 eV either way. Silica's is 9.9 eV against a measured 8.9 (Afanas'ev and Stesmans, 2000)."], "quench_ps": 13.8, "partly_crystallised": false, "density_g_cm3": 5.483, "optical_permittivity_zz": 3.007, "gap_ev": {"r2scan": 4.577, "hse06": 5.671, "dielectric_dependent_pbe0": 7.209, "dielectric_dependent_pbe0_with_vibrations": 7.045}, "cations": {"Dy": {"anions_around": 6.7, "median_bond_angstrom": 2.338}, "Si": {"anions_around": 4.0, "median_bond_angstrom": 1.626}}, "largest_force_left_ev_angstrom": 0.028, "structure_from_learned_potential": {"lattice_angstrom": [[11.488, 0.0, 0.0], [0.0, 11.488, 0.0], [0.0, 0.0, 11.488]], "sites_fractional": [["O", 0.567, 0.201, 0.0283], ["Dy", 0.5781, 0.7511, 0.9921], ["O", 0.8208, 0.9375, 0.7686], ["O", 0.1999, 0.2613, 0.3799], ["Dy", 0.4649, 0.2219, 0.2062], ["O", 0.352, 0.3002, 0.7155], ["Dy", 0.37, 0.5831, 0.2246], ["O", 0.5243, 0.8271, 0.1717], ["O", 0.5754, 0.5455, 0.2839], ["Si", 0.7635, 0.2994, 0.2616], ["O", 0.4036, 0.8569, 0.9819], ["Si", 0.8427, 0.7361, 0.1264], ["O", 0.6903, 0.3772, 0.8751], ["Si", 0.6849, 0.5281, 0.1959], ["O", 0.7926, 0.2102, 0.1579], ["O", 0.7562, 0.6137, 0.6685], ["O", 0.3774, 0.6957, 0.3675], ["Si", 0.3557, 0.8184, 0.8517], ["Dy", 0.9113, 0.0431, 0.1848], ["O", 0.7647, 0.4514, 0.5035], ["O", 0.6617, 0.1589, 0.7922], ["Dy", 0.6253, 0.9793, 0.7506], ["Dy", 0.3096, 0.5353, 0.948], ["O", 0.3691, 0.376, 0.4924], ["Si", 0.87, 0.9917, 0.649], ["O", 0.9904, 0.4555, 0.4199], ["O", 0.1095, 0.2616, 0.7086], ["O", 0.6442, 0.5974, 0.8831], ["Dy", 0.1242, 0.7761, 0.1089], ["Si", 0.4101, 0.9068, 0.6149], ["O", 0.0926, 0.7656, 0.2931], ["O", 0.9582, 0.6543, 0.1194], ["Si", 0.5054, 0.0795, 0.9846], ["O", 0.7821, 0.7774, 0.0054], ["O", 0.841, 0.2768, 0.3793], ["Si", 0.0449, 0.0488, 0.9593], ["O", 0.3876, 0.3859, 0.2783], ["Si", 0.7575, 0.5978, 0.5266], ["O", 0.8612, 0.0105, 0.3716], ["Si", 0.1749, 0.1471, 0.294], ["O", 0.6305, 0.7951, 0.7941], ["Dy", 0.5512, 0.766, 0.3741], ["Si", 0.7409, 0.9846, 0.4366], ["O", 0.1411, 0.5794, 0.886], ["O", 0.2081, 0.0266, 0.3504], ["O", 0.6298, 0.0594, 0.3927], ["O", 0.2761, 0.9118, 0.5809], ["Si", 0.1787, 0.2729, 0.0777], ["Si", 0.4926, 0.048, 0.4317], ["O", 0.2653, 0.3318, 0.9812], ["O", 0.6417, 0.4662, 0.0776], ["O", 0.4412, 0.9269, 0.3845], ["O", 0.0119, 0.5243, 0.6937], ["Dy", 0.8334, 0.4481, 0.7534], ["O", 0.4788, 0.4347, 0.9077], ["O", 0.913, 0.3236, 0.5981], ["O", 0.2573, 0.1978, 0.1763], ["O", 0.9521, 0.9012, 0.5822], ["O", 0.9008, 0.5695, 0.8767], ["O", 0.4367, 0.0362, 0.1078], ["O", 0.7484, 0.0187, 0.5775], ["O", 0.4487, 0.6169, 0.0577], ["O", 0.0934, 0.3642, 0.1369], ["Dy", 0.2493, 0.844, 0.3867], ["O", 0.2811, 0.5187, 0.6459], ["O", 0.9005, 0.2776, 0.8141], ["Dy", 0.2302, 0.1922, 0.8292], ["Si", 0.4097, 0.8931, 0.1239], ["Dy", 0.1162, 0.8642, 0.6881], ["O", 0.9431, 0.109, 0.6599], ["O", 0.2199, 0.8221, 0.8448], ["O", 0.4869, 0.7945, 0.5793], ["O", 0.1005, 0.0307, 0.8312], ["O", 0.2903, 0.8531, 0.1806], ["O", 0.7193, 0.8468, 0.4286], ["Dy", 0.9406, 0.8153, 0.4042], ["Si", 0.8877, 0.3756, 0.468], ["Dy", 0.7673, 0.2014, 0.9454], ["Si", 0.609, 0.4758, 0.9415], ["O", 0.1192, 0.7442, 0.5272], ["O", 0.6254, 0.3033, 0.2972], ["O", 0.8734, 0.8463, 0.2078], ["O", 0.2085, 0.5947, 0.1252], ["O", 0.0631, 0.951, 0.0587], ["O", 0.7915, 0.4413, 0.2367], ["O", 0.4859, 0.0271, 0.5789], ["O", 0.9083, 0.0816, 0.981], ["O", 0.6196, 0.6149, 0.4963], ["Dy", 0.52, 0.2773, 0.808], ["Dy", 0.5586, 0.428, 0.4345], ["Dy", 0.0572, 0.5172, 0.2266], ["Si", 0.283, 0.3727, 0.3761], ["O", 0.4098, 0.689, 0.8307], ["O", 0.5101, 0.4444, 0.6436], ["O", 0.5989, 0.9829, 0.9469], ["O", 0.0466, 0.1474, 0.2421], ["O", 0.2113, 0.4938, 0.365], ["O", 0.4151, 0.1243, 0.8833], ["Dy", 0.5493, 0.6525, 0.6969], ["Dy", 0.8137, 0.7458, 0.8219], ["O", 0.4356, 0.1624, 0.3796], ["O", 0.7329, 0.6595, 0.1828], ["Dy", 0.1219, 0.561, 0.541], ["Si", 0.0266, 0.6017, 0.8139], ["Si", 0.9747, 0.2385, 0.6993], ["Si", 0.3685, 0.413, 0.6328], ["O", 0.1185, 0.1716, 0.9943], ["O", 0.0044, 0.7387, 0.7799], ["O", 0.4189, 0.9122, 0.7595], ["O", 0.8617, 0.6551, 0.4592]]}, "structure_after_r2scan": {"lattice_angstrom": [[11.488, -0.149, 0.133], [-0.149, 11.571, 0.163], [0.133, 0.163, 11.243]], "sites_fractional": [["O", 0.5592, 0.2122, 0.0204], ["Dy", 0.59, 0.7463, 0.0032], ["O", 0.8191, 0.9405, 0.7739], ["O", 0.1982, 0.2548, 0.383], ["Dy", 0.4632, 0.2286, 0.2025], ["O", 0.3519, 0.2939, 0.7096], ["Dy", 0.3675, 0.5838, 0.229], ["O", 0.5302, 0.8262, 0.1801], ["O", 0.5739, 0.5457, 0.2864], ["Si", 0.7608, 0.3, 0.2601], ["O", 0.4251, 0.8564, 0.9846], ["Si", 0.8467, 0.738, 0.1235], ["O", 0.6875, 0.3784, 0.8742], ["Si", 0.6799, 0.5241, 0.1918], ["O", 0.789, 0.2101, 0.1577], ["O", 0.7563, 0.6173, 0.6686], ["O", 0.3714, 0.6934, 0.3754], ["Si", 0.358, 0.8166, 0.8631], ["Dy", 0.9056, 0.0417, 0.1845], ["O", 0.765, 0.4538, 0.5084], ["O", 0.6597, 0.1684, 0.7761], ["Dy", 0.6263, 0.9836, 0.7505], ["Dy", 0.3082, 0.5339, 0.9494], ["O", 0.3696, 0.3769, 0.4853], ["Si", 0.8737, 0.9952, 0.6511], ["O", 0.9886, 0.4645, 0.4135], ["O", 0.1104, 0.2656, 0.7092], ["O", 0.6506, 0.5993, 0.8889], ["Dy", 0.1324, 0.7804, 0.0979], ["Si", 0.4126, 0.9019, 0.6166], ["O", 0.0957, 0.7606, 0.2905], ["O", 0.9623, 0.6609, 0.1141], ["Si", 0.5068, 0.0847, 0.9843], ["O", 0.7932, 0.7882, 0.0008], ["O", 0.8387, 0.2819, 0.3796], ["Si", 0.0397, 0.0487, 0.9591], ["O", 0.3791, 0.3845, 0.2644], ["Si", 0.7555, 0.6003, 0.525], ["O", 0.8646, 0.0044, 0.3744], ["Si", 0.1698, 0.1434, 0.2956], ["O", 0.6274, 0.7966, 0.8015], ["Dy", 0.5481, 0.7638, 0.3803], ["Si", 0.741, 0.9807, 0.4397], ["O", 0.1393, 0.5717, 0.8853], ["O", 0.2002, 0.022, 0.3526], ["O", 0.6351, 0.0562, 0.3872], ["O", 0.2791, 0.9064, 0.5845], ["Si", 0.177, 0.2707, 0.0754], ["Si", 0.4968, 0.045, 0.4278], ["O", 0.267, 0.3275, 0.9736], ["O", 0.6276, 0.455, 0.0816], ["O", 0.4414, 0.9251, 0.3839], ["O", 0.0112, 0.5301, 0.6903], ["Dy", 0.8324, 0.4477, 0.7501], ["O", 0.4779, 0.4432, 0.8972], ["O", 0.9162, 0.3288, 0.5968], ["O", 0.2544, 0.1942, 0.1743], ["O", 0.9574, 0.9042, 0.5895], ["O", 0.8967, 0.5651, 0.8777], ["O", 0.4438, 0.0353, 0.1125], ["O", 0.7521, 0.0202, 0.5794], ["O", 0.4526, 0.6162, 0.0594], ["O", 0.0976, 0.3648, 0.1349], ["Dy", 0.2485, 0.8417, 0.3877], ["O", 0.2797, 0.5135, 0.643], ["O", 0.8985, 0.2792, 0.8154], ["Dy", 0.2305, 0.1893, 0.8263], ["Si", 0.4194, 0.8925, 0.1285], ["Dy", 0.1183, 0.8663, 0.697], ["O", 0.944, 0.1149, 0.6579], ["O", 0.2214, 0.8256, 0.8786], ["O", 0.486, 0.7899, 0.5833], ["O", 0.0994, 0.028, 0.8295], ["O", 0.2951, 0.8519, 0.1799], ["O", 0.7118, 0.8452, 0.4422], ["Dy", 0.9483, 0.8168, 0.4053], ["Si", 0.8864, 0.3812, 0.4658], ["Dy", 0.7598, 0.1937, 0.9395], ["Si", 0.6074, 0.4747, 0.9409], ["O", 0.1175, 0.7482, 0.5311], ["O", 0.6232, 0.3038, 0.3002], ["O", 0.8678, 0.8406, 0.2149], ["O", 0.212, 0.5984, 0.1209], ["O", 0.0551, 0.9522, 0.0636], ["O", 0.7889, 0.4425, 0.2307], ["O", 0.4917, 0.0217, 0.5779], ["O", 0.9039, 0.0806, 0.9781], ["O", 0.6176, 0.6125, 0.4989], ["Dy", 0.5184, 0.2808, 0.8057], ["Dy", 0.5633, 0.4267, 0.4401], ["Dy", 0.0569, 0.5197, 0.2196], ["Si", 0.2795, 0.369, 0.3714], ["O", 0.3986, 0.6875, 0.8307], ["O", 0.5079, 0.4428, 0.6415], ["O", 0.6157, 0.0067, 0.9497], ["O", 0.042, 0.1456, 0.2438], ["O", 0.2101, 0.4889, 0.3608], ["O", 0.4155, 0.1187, 0.8807], ["Dy", 0.5479, 0.6514, 0.705], ["Dy", 0.8143, 0.7453, 0.8174], ["O", 0.4382, 0.1583, 0.3781], ["O", 0.729, 0.6541, 0.1623], ["Dy", 0.1269, 0.5653, 0.5357], ["Si", 0.0252, 0.5987, 0.8164], ["Si", 0.9753, 0.2426, 0.6994], ["Si", 0.3665, 0.4107, 0.6286], ["O", 0.1138, 0.171, 0.9929], ["O", 0.0088, 0.7374, 0.7884], ["O", 0.4186, 0.9097, 0.7632], ["O", 0.8576, 0.6579, 0.4479]]}, "run_times": ["r²SCAN and HSE06 on the channel's crystal in our DFT code (8 atoms): 227 s on 16 vCPUs (AMD EPYC).", "melt, quench and vibrations of the glass with PET-MAD, 6 runs (110 atoms): 1,764 to 3,794 s each on 4 vCPUs (AMD EPYC).", "r²SCAN relaxation of the glass in our DFT code, 6 runs (110 atoms): 126 to 556 s each on 16 vCPUs (AMD EPYC, Intel Xeon).", "levels of the glass in our DFT code, once with HSE06 and twice with dielectric-dependent PBE0, 6 runs (110 atoms): 210 to 660 s each on 16 vCPUs (AMD EPYC, Intel Xeon).", "melt and quench of the insulator on the channel with PET-MAD, 10 runs (225 atoms): 1,137 to 1,587 s each on 16 vCPUs (AMD EPYC).", "r²SCAN relaxation of the stack in our DFT code, 10 runs (225 atoms): 158 to 414 s each on 16 vCPUs (AMD EPYC, Intel Xeon)."]}